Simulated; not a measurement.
{"formula": "LiMgGa4", "space_group": "P-6m2", "property": "relaxed structure and formation energy", "method": {"name": "r²SCAN", "program": "dft", "known_error": "On alloys and other crystals with few anions or none in our tests, it missed measured formation enthalpies by 0.05 eV per atom and volumes by 1.5% on average. Its competing phases and elements may have used any of our builds. Put on one zero, their energies agreed within 0.13 meV per atom in nine of ten, but about one magnetic run in fifty ended in another state."}, "notes": ["A learned potential took the relaxation's first steps, and DFT finished it. No distortion of lower symmetry was looked for, except any that an order of spins or orbitals brings, so the crystal may be unstable against one.", "The hull is built from a list of measured and predicted phases of these elements, in the same method. Most of those were relaxed by a learned potential and then loosely by DFT, which in a few left the potential's cell as it was.", "The states at the Fermi level are averaged over about 0.1 eV.", "A label such as Ga1 counts that element's sites, in the structure's order.", "The formation energy is relative to bcc Li, hcp Mg and α-Ga.", "Our list of phases has no other structure of this formula, so none was compared."], "structure": {"cell": {"a": 4.226, "c": 6.885}, "sites": [["Li", "1a", 0, 0, 0], ["Mg", "1b", 0, 0, 0.5], ["Ga", "2h", "1/3", "2/3", 0.1897], ["Ga", "2i", "2/3", "1/3", 0.2981]], "relaxed_in": "r²SCAN", "before_relaxation": {"source": "a calculated one from the Alexandria database", "space_group": "P-6m2", "cell": {"a": 4.298, "c": 6.917}, "sites": [["Li", "1a", 0, 0, 0], ["Mg", "1b", 0, 0, 0.5], ["Ga", "2h", "1/3", "2/3", 0.1901], ["Ga", "2i", "2/3", "1/3", 0.2971]]}}, "values": {"formation_energy_eV_per_atom": -0.232, "energy_above_hull_meV_per_atom": 0, "cohesive_energy_eV_per_atom": 2.67, "band_gap_eV": 0.0, "states_at_fermi_level_per_eV_per_atom": 0.25, "unenhanced_sommerfeld_coefficient_mJ_per_K2_per_mol_of_atoms": 0.59, "density_g_per_cm3": 4.84, "volume_Å3_per_atom": 17.75, "magnetic_order": "none", "dimensions_of_bonding": 3, "is_polar": false, "nearest_neighbours_Å": {"Ga–Ga": 2.55, "Li–Ga": 2.77, "Mg–Ga": 2.81}, "neighbours": {"Li": "12 Ga (6 at 2.77 and 6 at 3.19 Å) and 2 Mg at 3.44 Å", "Mg": "12 Ga (6 at 2.81 and 6 at 3.24 Å) and 2 Li at 3.44 Å", "Ga1": "4 Ga (3 at 2.55 and 1 at 2.61 Å), 3 Li at 2.77 Å and 3 Mg at 3.24 Å", "Ga2": "4 Ga (3 at 2.55 and 1 at 2.78 Å), 3 Mg at 2.81 Å and 3 Li at 3.19 Å"}, "lowest_mixture_of_other_formulas": [{"formula": "Li2Ga7", "space_group": "Cm", "share_of_atoms": 0.594, "formation_energy_eV_per_atom": -0.233, "structure_is_from": "the Materials Project"}, {"formula": "MgGa", "space_group": "Cmcm", "share_of_atoms": 0.333, "formation_energy_eV_per_atom": -0.173, "structure_is_by_analogy": true}, {"formula": "Li11Ga12", "space_group": "Pm", "share_of_atoms": 0.072, "formation_energy_eV_per_atom": -0.379, "structure_is_from": "our own calculations"}], "energy_above_that_mixture_meV_per_atom": -8}, "notes_on_the_results": {"notes": ["The relaxed crystal is itself among the listed phases, one from Alexandria.", "No moments survive from a start with parallel spins."]}, "run_times": {"relaxation_and_ground_state": ["The learned potential PET-MAD, first guess at the structure, which DFT may not use (6 atoms): 12 s on 4 vCPUs (AMD EPYC).", "r²SCAN single point, 4 runs (6 atoms): from 7 s (405 k-points, light settings) to 13 s (1,008 k-points) on 4 vCPUs (Intel Xeon), summing to 40 s.", "r²SCAN relaxation (6 atoms, 486 k-points, 6 steps): 13 s on 4 vCPUs (Intel Xeon).", "r²SCAN relaxation (6 atoms, 1,008 k-points, 5 steps): 8 s on 16 vCPUs (Intel Xeon).", "r²SCAN single point with band energies (6 atoms, 486 k-points, bands at 188 k-points): 16 s on 4 vCPUs (Intel Xeon).", "Together these used 7.5 vCPU-minutes."]}}